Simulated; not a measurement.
{"property": "energy of a planar fault", "host": "Mg", "host_structure": "hcp", "fault": "inclusion of four cubically stacked layers on (0 0 0 1)", "series": ["The inclusion of four cubically stacked layers on (0 0 0 1) in hcp crystals", "Planar faults in hcp Mg"], "definition": "The energy is the excess over the perfect crystal, for each unit of the fault's area. The energy is the whole inclusion's, with both its faces.", "method": "r²SCAN, with plane waves and PAW, in a periodic cell of 12 atoms with no vacuum, and one fault in its 31 Å. The stacking defines the structure, so none was searched for. The atoms and the cell relaxed along the normal, keeping the threefold symmetry. The plane waves faded out smoothly about a cutoff of 300 eV, with Gaussian smearing of 0.2 eV, and energies are taken to zero width. The k-mesh was 35×35×4 (generalised), shifted off Γ. The DFT code's search for lower electronic states ran on each final structure, and included magnetic ones. PBEsol, RPBE and LDA repeated it as single points on r²SCAN's structures, at 300, 300 and 300 eV. The structures were scaled by 0.999 for PBEsol, 1.016 for RPBE and 0.986 for LDA, which brings the pure host to that functional's own volume. There is no spin–orbit coupling, and no vibration or temperature. Neighbours are listed out to 3.86 Å, or to 1.22 times the nearest one's distance if that is more.", "known_errors": "Against measured intrinsic faults in eight fcc metals, three of them from compilations, the median error was 7% (11 mJ/m²) in r²SCAN, 9% in PBEsol and 21% in RPBE. Other stackings weren't checked, nor any hcp metal but Co. Cells half as long again moved 14 faults' energies by 1.2 mJ/m² (0.5%) on average, and at most by 9 (2.5%). A metal's expansion is an estimate, corrected by its leftover stress and a guessed stiffness, and can differ by 0.05 Å from its relaxed structure's.", "fault_energy_mJ_per_m2": {"r2SCAN": 111, "PBEsol": 80.0, "RPBE": 73.9, "LDA": 82.7}, "agreement": "The methods agree on the sign. They span 37.1, or 43% of their mean size.", "at_the_fault_r2SCAN": {"energy_for_each_cell_of_the_plane_meV": 61.0, "area_of_that_cell_ang2": 8.76, "expansion_along_the_normal_ang": 0.06, "before_relaxing_mJ_per_m2": 113, "layers_by_cubic_or_hexagonal_stacking": "hhhhcccchhhh", "nearest_inequivalent_atoms": [{"element": "Mg", "height_ang": -3.9, "stacking": "cubic", "neighbours_ang": "3 Mg at 3.171, 9 Mg at 3.180"}, {"element": "Mg", "height_ang": -1.3, "stacking": "cubic", "neighbours_ang": "12 Mg at 3.180"}]}, "perfect_crystal_r2SCAN": {"space_group": "P6_3/mmc (194)", "unstrained_cell_to_which_the_indices_refer": {"a_ang": 3.18, "b_ang": 3.18, "c_ang": 5.157, "alpha": 90.0, "beta": 90.0, "gamma": 120.0}, "bulk_modulus_at_fixed_shape_and_sites_GPa": 40, "atoms": [{"element": "Mg", "neighbours_ang": "6 Mg at 3.166, 6 Mg at 3.180"}]}, "structure_r2SCAN": {"space_group": "R-3m (166)", "cell_ang": [[3.18, 0.0, 0.0], [1.59, 2.754, 0.0], [-1.59, 0.918, 31.004]], "atoms_ang": ["Mg 0.000 0.000 -0.031", "Mg 3.180 1.836 2.548", "Mg 1.590 2.754 5.126", "Mg 3.180 1.836 7.700", "Mg 1.590 2.754 10.286", "Mg 1.590 0.918 12.884", "Mg 0.000 1.836 15.480", "Mg 1.590 2.754 18.078", "Mg 1.590 0.918 20.663", "Mg 1.590 2.754 23.238", "Mg 1.590 0.918 25.816", "Mg 1.590 2.754 28.395"]}, "run_times": ["r²SCAN relaxation of the perfect crystal, in the DFT code (2 atoms): 12 s on 8 vCPUs (AMD EPYC).", "r²SCAN relaxation of a fault, with single points of it and of the perfect crystal, in the DFT code (12 atoms): 120 s on 16 vCPUs (Intel Xeon 6975P-C).", "PBEsol search for the perfect crystal's volume, in the DFT code (2 atoms): 4 s on 8 vCPUs (AMD EPYC).", "PBEsol single points on r²SCAN's structures, in the DFT code (12 atoms): 61 s on 16 vCPUs (AMD EPYC 9755).", "RPBE search for the perfect crystal's volume, in the DFT code (2 atoms): 5 s on 8 vCPUs (AMD EPYC).", "RPBE single points on r²SCAN's structures, in the DFT code (12 atoms): 54 s on 16 vCPUs (Intel Xeon 6975P-C).", "LDA search for the perfect crystal's volume, in the DFT code (2 atoms): 5 s on 8 vCPUs (AMD EPYC).", "LDA single points on r²SCAN's structures, in the DFT code (12 atoms): 57 s on 16 vCPUs (Intel Xeon 6975P-C)."]}